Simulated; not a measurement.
{"fragment": "Al(CH3)2Cl", "formula": "AlC2H6Cl", "face": "γ-TiAl(110)", "about": "Part of a network of reactions for the thermal atomic layer deposition of TiAl on itself. The slab was cut from the crystal at rev-vdW-DF2's lattice (a = 2.808, c = 4.064 Å), and is 8.4 Å thick, with its lowest 57% of atoms held and Al outermost. Its indices are those of the usual four-atom cell, whose a is √2 times that one. In rev-vdW-DF2 it had the lowest surface energy, by only 1 to 3%, of 8 endings of 5 low-index faces that aren't polar, each in its smallest cell, at chemical potentials midway between those of the film's equilibria with its two neighbouring solids. In rev-vdW-DF2's tests of this slab with Cl, CO and an adatom, a finer k-mesh than the energies' moved an energy of adsorption by up to 0.02 eV (1.3%), a wider cell (where the site was the same) by 0.02 eV (1.4%), and more held layers by 0.09 eV (6.0%), where the percentages are of those energies' mean size. The film is taken to be this form of the crystal, though it may grow in another, or be amorphous. The clean slab has no moment in rev-vdW-DF2, but r²SCAN+rVV10 has a magnetic state that is 5 meV an atom lower, which isn't used.", "method": "Plane-wave PAW DFT. rev-vdW-DF2 made the structures and vibrations, from starts that learned potentials proposed, and r²SCAN+rVV10, optB88-vdW and RPBE are single points on those structures. optB88-vdW is close kin to rev-vdW-DF2, so their agreement shows little, and RPBE has no dispersion, so it binds large fragments too weakly. A star marks what is adsorbed. Each fragment is alone in its cell on a clean face, where a film that grows is crowded and rough. Energies are electronic, with no zero-point energy unless they say so. The slab is Al48Ti36, with its lowest 48 atoms held, in a cell of 1.37 nm² by 25 Å, with a dipole correction. Its k-mesh is 2×2 shifted for structures and 3×3 for energies, which are extrapolated from a Gaussian smearing of 0.2 eV. Each energy had a search for lower electronic states. rev-vdW-DF2's also tested for a magnet, and the other methods have spin only where it found one. Free molecules and solids were relaxed in rev-vdW-DF2 too, in cells and meshes of their own, and each method has one cutoff for them and the slab. Atoms count as bonded within 1.22 times the sum of their covalent radii plus 0.1 Å, and hollows of different stacking aren't told apart. Wavenumbers are with the slab held still, so by the reduced mass the stretch of a bond to one of its atoms is too low, by up to about half where that atom is much the lighter.", "search": "The learned potential PET-MAD relaxed 56 starts, which were made by bringing the free molecule down onto the face, and as that could put its centre on the slab, 48 more that were docked. It then tried 32 changes to the lowest. Another learned potential relaxed 96 more starts. DFT relaxed 4 of the proposed structures.", "known_errors": ["Against 9 binding energies of H, O and small molecules on Ru, Rh and Ir, derived from measurements, the mean absolute error was 0.33 eV (29% of the mean size) in rev-vdW-DF2, 0.49 (43%) in r²SCAN+rVV10, 0.33 (29%) in optB88-vdW and 0.29 (25%) in RPBE. In rev-vdW-DF2, all of them were too strong. RPBE's error is mostly that of NH₃ and two alkanes, which it binds too weakly or not at all. In rev-vdW-DF2, 7 differences between them of over 0.2 eV (0.61 on average) were 25% off, and 100% had the right sign. So rev-vdW-DF2 missed our pass mark (0.2 eV and 25%, with differences under 50% off and 85% right in sign). Trends between faces are barely tested. No measured case had a halogen, a precursor or a large ligand, or was on Mo or a compound.", "In all 26 whole reactions that were checked against tabulated enthalpies (of metal halides, carbonyls and RuO₄), all four methods put the way from the gaseous precursor to the film too far uphill, by a mean 1.6 to 1.9 eV a molecule (47% to 57% of the mean size). Their spread doesn't show this error, and how it's shared among the steps is unknown.", "A random 75 early fragments were searched again, about three times as hard and from another seed. In rev-vdW-DF2 that found a state over 0.1 eV lower (3% of a mean formation energy) in 6 of them, by at most 0.8 eV. The larger ones among them had had about 50 to 65 starts on PET-MAD, where later ones have 112."], "adsorption_energy_eV": {"reaction": "Al(CH3)2Cl(g) → Al(CH3)2Cl*", "rev-vdW-DF2": -1.3, "r²SCAN+rVV10": -1.48, "optB88-vdW": -1.29, "RPBE": -0.5, "range": "0.98 eV, 86% of their mean size (0.19 eV without RPBE)", "signs": "agree"}, "formation_energy_eV": {"reaction": "Al(solid) + 2 CH4(g) + HCl(g) → Al(CH3)2Cl* + 1.5 H2(g)", "rev-vdW-DF2": -1.16, "r²SCAN+rVV10": -1.26, "optB88-vdW": -1.36, "RPBE": -0.25, "range": "1.11 eV, 110% of their mean size (0.20 eV without RPBE)", "signs": "agree"}, "desorption": {"about": "Whole, by detailed balance with an ideal gas, assuming that every collision sticks with no barrier, on 15 sites a nm². It may react sooner. The adsorbate's atoms vibrate harmonically on a rigid slab, with imaginary modes and those under 50 cm⁻¹ raised to that, which understates the entropy of what is loosely bound.", "°C": [200, 300, 400], "rev-vdW-DF2_zero_point_change_on_adsorbing_eV": 0.01, "free_energy_of_adsorption_at_10_Pa_eV": {"rev-vdW-DF2": [0.08, 0.35, 0.63], "r²SCAN+rVV10": [-0.11, 0.17, 0.45], "optB88-vdW": [0.09, 0.37, 0.65]}, "log10_rate_constant_per_s": {"rev-vdW-DF2": [4.7, 7.0, 8.5], "r²SCAN+rVV10": [2.8, 5.4, 7.2], "optB88-vdW": [4.9, 7.1, 8.7], "range": [2.1, 1.7, 1.5]}, "unbound_at_this_structure_or_too_weakly_bound_for_a_rate_in": ["RPBE"]}, "in_rev-vdW-DF2": {"bonded": "Al to 4 Al and 1 Ti; C to 1 Al; Cl to 1 Al", "bonds_to_the_slab_Å": {"Al1–Al(s)": [2.64, 2.92, 2.96, 3.15], "Al1–Ti(s)": [2.79], "C6–Al(s)": [2.14], "Cl10–Al(s)": [2.36]}, "own_bonds_Å": {"Al1–C2": 1.98, "Al1–C6": 2.3, "Al1–Cl10": 2.41}, "bader_charge_e": -1.08, "bader_charges_e": {"Al1": 1.35, "C2": -0.68, "C6": -0.89, "Cl10": -0.89}, "work_function_eV": {"clean": 4.29, "with_it": 4.43}, "d_band_centre_of_the_bonded_atoms_when_clean_eV": 1.13, "largest_move_of_a_slab_atom_Å": 0.25, "wavenumbers_cm-1": "55 77 92 116 131 149 158 173 188 195 243 281 380 525 601 631 650 665 1176 1189 1380 1385 1390 1397 2904 2909 2951 2980 2998 3010", "poses_and_their_eV_above_it_on_the_structures_mesh": [["Al to 4 Al and 1 Ti; C to 1 Al; Cl to 1 Al", 0.0], ["Al to 3 Al and 1 Ti; C to 1 Al; Cl to 1 Al", 0.05]], "structure_Å": "Al1 0.00 0.00 1.54; C2 0.10 1.37 2.97; H3 0.10 0.91 3.97; H4 1.00 2.00 2.89; H5 -0.77 2.05 2.91; C6 1.76 -1.22 2.38; H7 2.29 -0.41 2.89; H8 0.94 -1.59 3.03; H9 2.45 -2.09 2.35; Cl10 -1.81 -1.30 2.48; Ti(s) -0.17 0.17 -1.24; Al(s) 1.94 -1.23 0.24; Al(s) -2.25 -1.23 0.16; Al(s) 1.90 1.61 -0.05; Al(s) -2.22 1.59 -0.03"}, "run_times": ["a search for a fragment's poses with the learned potential PET-MAD (94 atoms): 450 s on 16 vCPUs (AMD EPYC).", "relaxations with a learned potential, and not DFT (94 atoms): 19 s on one shared H100.", "rev-vdW-DF2 relaxation of a slab, 5 runs (84 to 94 atoms): 24 to 477 s each on 16 vCPUs (AMD EPYC, Intel Xeon).", "rev-vdW-DF2 single point on a slab, with a search for lower electronic states, 4 runs (84 to 94 atoms): 22 to 415 s each on 16 vCPUs (AMD EPYC).", "r²SCAN+rVV10 single point on a slab, with a search for lower electronic states, 2 runs (84 to 94 atoms): 85 to 189 s each on 16 vCPUs (AMD EPYC).", "optB88-vdW single point on a slab, with a search for lower electronic states, 2 runs (84 to 94 atoms): 35 to 79 s each on 16 vCPUs (AMD EPYC, Intel Xeon).", "RPBE single point on a slab, with a search for lower electronic states, 2 runs (84 to 94 atoms): 26 to 165 s each on 16 vCPUs (AMD EPYC, Intel Xeon).", "rev-vdW-DF2 force constants of an adsorbate by finite differences in the DFT code, 2 runs (94 atoms): 459 to 1,099 s each on 16 vCPUs (AMD EPYC, Intel Xeon)."]}